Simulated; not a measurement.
{"series": "Ions by the loss of Br from ReBrₙ, in the gas", "what_changes": "the number of Br ligands, n", "about": "These values are gathered from the members' own records, and the series may have further members that aren't given here. A pair of members is compared in the methods that have both. The methods disagree on it if two put it in opposite orders, each by more than any stated margin, and it's otherwise too close to tell if one is within that margin. Signs are counted likewise. A percentage is null where the mean size is within the margin. Agreement between methods doesn't show that they're right.", "quantities": [{"quantity": "the threshold at 0 K of dissociative attachment, with the electron on what is lost, in eV", "methods_and_checks": ["A threshold is the least energy that an electron has to bring for the parts at rest, with no barrier or resonance calculated, and a negative one means that the step gives out energy. Single points in PySCF, in a triple-zeta basis with diffuse functions (quadruple zeta for CCSD(T)), on ωB97X-D3(BJ) structures, with a shared spin–orbit shift and, unless the value is vertical, zero-point energy. A member may never have been made. Each ion has the lowest form that any start reached. Other isomers weren't searched for, and may lie lower. Thresholds of attachment aren't checked against measurements."], "members": [{"member": "e⁻ + ReBr → Re + Br⁻", "note": "The methods disagree on the spin of ReBr: the quintet is lower in ωB97M-V, by up to 0.07 eV. The relaxed ReBr is taken as the septet in every method.", "ωB97M-V": -0.91, "PBE0-D3(BJ)": -0.37, "r²SCAN-D4": -0.17, "B2GP-PLYP-D3(BJ)": -0.72, "CCSD(T)": -0.75}, {"member": "e⁻ + ReBr2 → ReBr + Br⁻", "note": "The methods disagree on the spin of ReBr: the quintet is lower in ωB97M-V, by up to 0.07 eV. The relaxed ReBr is taken as the septet in every method.", "ωB97M-V": 0.8, "PBE0-D3(BJ)": 0.86, "r²SCAN-D4": 0.83, "B2GP-PLYP-D3(BJ)": 0.93, "CCSD(T)": 0.7}, {"member": "e⁻ + ReBr3 → ReBr2 + Br⁻", "ωB97M-V": -0.57, "PBE0-D3(BJ)": -0.48, "r²SCAN-D4": -0.38, "B2GP-PLYP-D3(BJ)": -0.38, "CCSD(T)": -0.67}, {"member": "e⁻ + ReBr4 → ReBr3 + Br⁻", "ωB97M-V": -0.69, "PBE0-D3(BJ)": -0.51, "r²SCAN-D4": -0.39, "B2GP-PLYP-D3(BJ)": -0.32, "CCSD(T)": -0.67}, {"member": "e⁻ + ReBr5 → ReBr4 + Br⁻", "ωB97M-V": -1.41, "PBE0-D3(BJ)": -1.15, "r²SCAN-D4": -1.05, "B2GP-PLYP-D3(BJ)": -0.93, "CCSD(T)": -1.26}], "agreement": {"margin": 0.05, "all methods": {"on_each_member's_sign": {"agree": 5, "disagree": 0}, "on_each_pair's_order": {"agree": 7, "disagree": 3}}, "PBE0-D3(BJ) against ωB97M-V": {"on_each_member's_sign": {"agree": 5, "disagree": 0}, "on_each_pair's_order": {"agree": 7, "disagree": 2, "too_close_to_tell": 1}, "mean_difference": 0.226, "mean_absolute_difference_as_percent_of_the_mean_size": 25.8, "mean_absolute_difference_in_changes_between_members_as_percent_of_their_mean_size": 23.7}, "r²SCAN-D4 against ωB97M-V": {"on_each_member's_sign": {"agree": 5, "disagree": 0}, "on_each_pair's_order": {"agree": 7, "disagree": 2, "too_close_to_tell": 1}, "mean_difference": 0.324, "mean_absolute_difference_as_percent_of_the_mean_size": 37.0, "mean_absolute_difference_in_changes_between_members_as_percent_of_their_mean_size": 33.4}, "B2GP-PLYP-D3(BJ) against ωB97M-V": {"on_each_member's_sign": {"agree": 5, "disagree": 0}, "on_each_pair's_order": {"agree": 9, "disagree": 1}, "mean_difference": 0.272, "mean_absolute_difference_as_percent_of_the_mean_size": 31.1, "mean_absolute_difference_in_changes_between_members_as_percent_of_their_mean_size": 18.5}, "CCSD(T) against ωB97M-V": {"on_each_member's_sign": {"agree": 5, "disagree": 0}, "on_each_pair's_order": {"agree": 9, "disagree": 0, "too_close_to_tell": 1}, "mean_difference": 0.026, "mean_absolute_difference_as_percent_of_the_mean_size": 12.1, "mean_absolute_difference_in_changes_between_members_as_percent_of_their_mean_size": 16.2}}}, {"quantity": "the threshold at 0 K of dissociative ionisation, in eV", "methods_and_checks": ["A threshold is the least energy that an electron has to bring for the parts at rest, with no barrier or resonance calculated, and a negative one means that the step gives out energy. Single points in PySCF, in a triple-zeta basis with diffuse functions (quadruple zeta for CCSD(T)), on ωB97X-D3(BJ) structures, with a shared spin–orbit shift and, unless the value is vertical, zero-point energy. A member may never have been made. Each ion has the lowest form that any start reached. Other isomers weren't searched for, and may lie lower. The check that follows covers only the members that are marked as within it. On 16 measured thresholds of dissociative ionisation (of halomethanes, three hydrides and three carbonyls), ωB97M-V is off by a mean of 0.25 eV (2.1%), which passes the limit of 3% that was set beforehand, as do its trends."], "members": [{"member": "e⁻ + ReBr → Re⁺ + Br + 2 e⁻", "note": "The methods disagree on the spin of ReBr: the quintet is lower in ωB97M-V, by up to 0.07 eV. The relaxed ReBr is taken as the septet in every method.", "ωB97M-V": 10.28, "PBE0-D3(BJ)": 10.39, "r²SCAN-D4": 10.52, "B2GP-PLYP-D3(BJ)": 10.35, "CCSD(T)": 10.22}, {"member": "e⁻ + ReBr2 → ReBr⁺ + Br + 2 e⁻", "ωB97M-V": 11.65, "PBE0-D3(BJ)": 11.71, "r²SCAN-D4": 11.77, "B2GP-PLYP-D3(BJ)": 11.71, "CCSD(T)": 11.66}, {"member": "e⁻ + ReBr3 → ReBr2⁺ + Br + 2 e⁻", "ωB97M-V": 11.39, "PBE0-D3(BJ)": 11.41, "r²SCAN-D4": 11.43, "B2GP-PLYP-D3(BJ)": 11.42, "CCSD(T)": 11.37}, {"member": "e⁻ + ReBr4 → ReBr3⁺ + Br + 2 e⁻", "ωB97M-V": 10.66, "PBE0-D3(BJ)": 10.68, "r²SCAN-D4": 10.71, "B2GP-PLYP-D3(BJ)": 10.72, "CCSD(T)": 10.62}, {"member": "e⁻ + ReBr5 → ReBr4⁺ + Br + 2 e⁻", "ωB97M-V": 9.85, "PBE0-D3(BJ)": 9.88, "r²SCAN-D4": 9.82, "B2GP-PLYP-D3(BJ)": 9.88, "CCSD(T)": 9.86}], "agreement": {"margin": 0.05, "all methods": {"on_each_member's_sign": {"agree": 5, "disagree": 0}, "on_each_pair's_order": {"agree": 10, "disagree": 0}}, "PBE0-D3(BJ) against ωB97M-V": {"on_each_member's_sign": {"agree": 5, "disagree": 0}, "on_each_pair's_order": {"agree": 10, "disagree": 0}, "mean_difference": 0.048, "mean_absolute_difference_as_percent_of_the_mean_size": 0.4, "mean_absolute_difference_in_changes_between_members_as_percent_of_their_mean_size": 4.7}, "r²SCAN-D4 against ωB97M-V": {"on_each_member's_sign": {"agree": 5, "disagree": 0}, "on_each_pair's_order": {"agree": 10, "disagree": 0}, "mean_difference": 0.084, "mean_absolute_difference_as_percent_of_the_mean_size": 0.9, "mean_absolute_difference_in_changes_between_members_as_percent_of_their_mean_size": 13.2}, "B2GP-PLYP-D3(BJ) against ωB97M-V": {"on_each_member's_sign": {"agree": 5, "disagree": 0}, "on_each_pair's_order": {"agree": 10, "disagree": 0}, "mean_difference": 0.05, "mean_absolute_difference_as_percent_of_the_mean_size": 0.5, "mean_absolute_difference_in_changes_between_members_as_percent_of_their_mean_size": 2.3}, "CCSD(T) against ωB97M-V": {"on_each_member's_sign": {"agree": 5, "disagree": 0}, "on_each_pair's_order": {"agree": 10, "disagree": 0}, "mean_difference": -0.02, "mean_absolute_difference_as_percent_of_the_mean_size": 0.3, "mean_absolute_difference_in_changes_between_members_as_percent_of_their_mean_size": 4.0}}}, {"quantity": "the threshold at 0 K of dissociative attachment, with the electron on what remains, in eV", "methods_and_checks": ["A threshold is the least energy that an electron has to bring for the parts at rest, with no barrier or resonance calculated, and a negative one means that the step gives out energy. Single points in PySCF, in a triple-zeta basis with diffuse functions (quadruple zeta for CCSD(T)), on ωB97X-D3(BJ) structures, with a shared spin–orbit shift and, unless the value is vertical, zero-point energy. A member may never have been made. Each ion has the lowest form that any start reached. Other isomers weren't searched for, and may lie lower. Thresholds of attachment aren't checked against measurements."], "members": [{"member": "e⁻ + ReBr2 → ReBr⁻ + Br", "ωB97M-V": 1.97, "PBE0-D3(BJ)": 2.43, "r²SCAN-D4": 2.55, "B2GP-PLYP-D3(BJ)": 2.23, "CCSD(T)": 2.04}, {"member": "e⁻ + ReBr3 → ReBr2⁻ + Br", "ωB97M-V": 0.17, "PBE0-D3(BJ)": 0.69, "r²SCAN-D4": 0.97, "B2GP-PLYP-D3(BJ)": 0.5, "CCSD(T)": 0.28}, {"member": "e⁻ + ReBr4 → ReBr3⁻ + Br", "note": "CCSD(T) is unsure, since its triples move it by 0.61 eV for this value.", "ωB97M-V": -0.16, "PBE0-D3(BJ)": 0.25, "r²SCAN-D4": 0.59, "B2GP-PLYP-D3(BJ)": 0.43, "CCSD(T)": -0.09}, {"member": "e⁻ + ReBr5 → ReBr4⁻ + Br", "note": "CCSD(T) is unsure, since its triples move it by 0.73 eV for this value.", "ωB97M-V": -1.84, "PBE0-D3(BJ)": -1.3, "r²SCAN-D4": -0.95, "B2GP-PLYP-D3(BJ)": -1.01, "CCSD(T)": -1.61}], "agreement": {"margin": 0.05, "all methods": {"on_each_member's_sign": {"agree": 3, "disagree": 1}, "on_each_pair's_order": {"agree": 6, "disagree": 0}}, "PBE0-D3(BJ) against ωB97M-V": {"on_each_member's_sign": {"agree": 3, "disagree": 1}, "on_each_pair's_order": {"agree": 6, "disagree": 0}, "mean_difference": 0.483, "mean_absolute_difference_as_percent_of_the_mean_size": 46.6, "mean_absolute_difference_in_changes_between_members_as_percent_of_their_mean_size": 3.8}, "r²SCAN-D4 against ωB97M-V": {"on_each_member's_sign": {"agree": 3, "disagree": 1}, "on_each_pair's_order": {"agree": 6, "disagree": 0}, "mean_difference": 0.755, "mean_absolute_difference_as_percent_of_the_mean_size": 72.9, "mean_absolute_difference_in_changes_between_members_as_percent_of_their_mean_size": 8.3}, "B2GP-PLYP-D3(BJ) against ωB97M-V": {"on_each_member's_sign": {"agree": 3, "disagree": 1}, "on_each_pair's_order": {"agree": 6, "disagree": 0}, "mean_difference": 0.502, "mean_absolute_difference_as_percent_of_the_mean_size": 48.6, "mean_absolute_difference_in_changes_between_members_as_percent_of_their_mean_size": 16.8}, "CCSD(T) against ωB97M-V": {"on_each_member's_sign": {"agree": 4, "disagree": 0}, "on_each_pair's_order": {"agree": 6, "disagree": 0}, "mean_difference": 0.12, "mean_absolute_difference_as_percent_of_the_mean_size": 11.6, "mean_absolute_difference_in_changes_between_members_as_percent_of_their_mean_size": 4.4}}}]}